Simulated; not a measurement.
{"material": "NiAl(110) on HfO₂(100) (polar orthorhombic hafnia structure)", "family": "metal films on oxides and halides", "design": {"metal": "NiAl(110)", "substrate": "o-HfO2(100)"}, "interface": "NiAl(110) on HfO₂(100) (polar orthorhombic hafnia structure)", "metal_structure": "caesium chloride", "model": "A clean film on a clean face, at 0 K. It is strained to a common cell with at least six of its atoms to a layer, and never to a smaller one or a multiple of that, even where the two lattices match, so it usually meets the face at many different sites. The work of adhesion is the work to part them, or twice the metal's surface energy if that is less. The contact angle follows from it by the Young–Dupré equation.", "method": "r²SCAN+rVV10 with PAW at 450 eV, in the DFT code. The learned potential PET-MAD searched for the face's reconstruction and the film's placing, and DFT relaxed the lowest that it found, with the ceramic's lower half held and the film's outer layers rigid. There is no dipole correction. Each material's crystal and surface energy, and an insulator's band edges, were calculated once beforehand, and aren't among this design's timed runs.", "check_against_measurements": {"summary": "The work of adhesion was compared with published wetting, mostly read at second hand (Harding 1970, Ogino 1973, Li 1992, Gladkikh 2015, and others). Nearly all is of liquid drops, whose works were divided by 0.78, the median ratio of the liquids' measured tensions to the calculated surface energies. On 46 pairs, changes were 0.73 J/m² off, against 0.84 for predicting none, but changes of substrate alone were no better than predicting none, and Fe, Co and Ni on silica came out about 1 J/m² too low. So the least change is supported only for a change of metal. A single contact angle, fitted to all pairs, does better, at 0.60. Pairs that reacted in the laboratory were left out, though some are allowed here, such as Ti on MgO. The angle was not scored, and the height and the barrier are unchecked. Three pairs that were found later, on Y₂O₃ and BaTiO₃, were missed by 0.4 to 0.6 J/m², and leave those figures nearly as they are. Only 16 of the listed crystals were compared, so the rest are unchecked, as are films of Sb, Bi and compounds.", "properties": {"work of adhesion": {"bar": "missed, with an error in a change of 0.73 J/m² where at most 0.45 was allowed, and 73% of signs right where 80% were needed", "least_change_taken_as_resolved": "0.8 J/m²"}}, "failed": {"a work of adhesion's change between two substrates": "an error in a change of 0.68 J/m², against a bar of 0.45 and 0.60 for predicting no change"}}, "warnings": ["The film is perfectly ordered, and none of its elements is let gather at a face. Its contact angle is only formal."], "work_of_adhesion_J_per_m2": 1.15, "work_to_part_J_per_m2": 1.15, "work_to_part_before_sides_relax_J_per_m2": 2.31, "work_to_part_by_PET_MAD_J_per_m2": 0.72, "given_back_as_sides_relax_J_per_m2": {"film": 0.19, "ceramic": 0.97}, "contact_angle_degrees": 115, "metal_surface_energy_J_per_m2": 2.0, "ceramic_surface_energy_mean_of_both_faces_J_per_m2": 1.98, "first_layer_above_highest_ceramic_atom_angstrom": 1.8, "first_layer_to_nearest_ceramic_atom": {"Al–O": {"least_angstrom": 1.81, "mean_angstrom": 2.13, "film_atoms": 9, "film_atoms_near_the_least": 7, "near_means_within_angstrom": 0.35}, "Al–Hf": {"least_angstrom": 2.99, "mean_angstrom": 3.17, "film_atoms": 9, "film_atoms_near_the_least": 8, "near_means_within_angstrom": 0.35}, "Ni–O": {"least_angstrom": 2.09, "mean_angstrom": 2.83, "film_atoms": 9, "film_atoms_near_the_least": 1, "near_means_within_angstrom": 0.35}, "Ni–Hf": {"least_angstrom": 2.68, "mean_angstrom": 3.13, "film_atoms": 9, "film_atoms_near_the_least": 4, "near_means_within_angstrom": 0.35}}, "in_the_top_angstrom_of_a_cell_of_the_bare_face": "2 O and 1 Hf", "area_angstrom2": 101.3, "film_principal_strains": [0.014, -0.0389], "angle_as_laid_between_film_shortest_in_plane_bond_and_face_shortest_repeat_degrees": 0.0, "k_mesh": [5, 2, 1], "electron_barrier_with_HSE06_edges_eV": 1.81, "ceramic_HSE06_gap_on_its_mesh_eV": 6.14, "barrier_range_over_the_middle_atoms_eV": 0.68, "barrier_definition": "The bulk's HSE06 conduction edge, lined up on the electrostatic potential at the slab's middle atoms, less the slab's r²SCAN+rVV10 Fermi level. The range is the span of those atoms' line-ups. That span is between single sites of a thin, relaxed slab, and isn't the mean's error. In 173 test designs the innermost atoms alone moved the mean by at most about 0.25 eV.", "bulk_HSE06_and_r2SCAN_edges_seconds_on_16_CPUs": 103, "crystals": ["HfO₂ is indexed in Pca21, with a = 5.230 Å, b = 5.018 Å, c = 5.045 Å, as DFT relaxed it. It started from the Materials Project's entry mp-685097, which PET-MAD relaxed first.", "NiAl is indexed in Pm-3m, with a = 2.857 Å, as DFT relaxed it. It started from the Crystallography Open Database's entry 9008802, which PET-MAD relaxed first."], "structure_relaxed_by_PET_MAD": {"cell_angstrom": [[5.018, 0.0, 0.0], [0.0, 20.179, 0.0], [0.0, 0.0, 29.063]], "elements": ["O", "O", "O", "O", "O", "O", "O", "O", "Hf", "Hf", "Hf", "Hf", "Hf", "Hf", "Hf", "Hf", "O", "O", "O", "O", "O", "O", "O", "O", "O", "O", "O", "O", "O", "O", "O", "O", "Hf", "Hf", "Hf", "Hf", "Hf", "Hf", "Hf", "Hf", "O", "O", "O", "O", "O", "O", "O", "O", "O", "O", "O", "O", "O", "O", "O", "O", "Hf", "Hf", "Hf", "Hf", "Hf", "Hf", "Hf", "Hf", "O", "O", "O", "O", "O", "O", "O", "O", "O", "O", "O", "O", "O", "O", "O", "O", "Hf", "Hf", "Hf", "Hf", "Hf", "Hf", "Hf", "Hf", "O", "O", "O", "O", "O", "O", "O", "O", "Al", "Al", "Al", "Al", "Al", "Al", "Al", "Al", "Al", "Ni", "Ni", "Ni", "Ni", "Ni", "Ni", "Ni", "Ni", "Ni", "Al", "Al", "Al", "Al", "Al", "Al", "Al", "Al", "Al", "Ni", "Ni", "Ni", "Ni", "Ni", "Ni", "Ni", "Ni", "Ni", "Al", "Al", "Al", "Al", "Al", "Al", "Al", "Al", "Al", "Ni", "Ni", "Ni", "Ni", "Ni", "Ni", "Ni", "Ni", "Ni", "Al", "Al", "Al", "Al", "Al", "Al", "Al", "Al", "Al", "Ni", "Ni", "Ni", "Ni", "Ni", "Ni", "Ni", "Ni", "Ni"], "positions_angstrom": [[0.029, 1.264, 5.5], [0.029, 6.309, 5.5], [0.029, 11.354, 5.5], [0.029, 16.399, 5.5], [2.472, 3.974, 5.725], [2.472, 9.019, 5.725], [2.472, 14.064, 5.725], [2.472, 19.108, 5.725], [1.206, 2.541, 6.446], [1.206, 7.586, 6.446], [1.206, 12.631, 6.446], [1.206, 17.676, 6.446], [3.811, 5.145, 6.627], [3.811, 10.19, 6.627], [3.811, 15.234, 6.627], [3.811, 0.1, 6.627], [2.745, 1.667, 7.285], [2.745, 6.712, 7.285], [2.745, 11.757, 7.285], [2.745, 16.802, 7.285], [0.121, 3.818, 7.59], [0.121, 8.863, 7.59], [0.121, 13.908, 7.59], [0.121, 18.953, 7.59], [0.131, 1.307, 8.073], [0.131, 6.352, 8.073], [0.131, 11.396, 8.073], [0.131, 16.441, 8.073], [2.789, 4.288, 8.456], [2.789, 9.333, 8.456], [2.789, 14.378, 8.456], [2.789, 19.423, 8.456], [3.814, 2.564, 9.026], [3.814, 7.609, 9.026], [3.814, 12.653, 9.026], [3.814, 17.698, 9.026], [1.154, 5.08, 9.335], [1.154, 10.125, 9.335], [1.154, 15.17, 9.335], [1.154, 0.035, 9.335], [2.147, 1.83, 9.875], [2.147, 6.874, 9.875], [2.147, 11.919, 9.875], [2.147, 16.964, 9.875], [4.814, 3.781, 10.414], [4.814, 8.826, 10.414], [4.814, 13.871, 10.414], [4.814, 18.916, 10.414], [4.814, 1.258, 10.576], [4.814, 6.303, 10.576], [4.814, 11.348, 10.576], [4.814, 16.393, 10.576], [2.138, 4.342, 11.122], [2.158, 9.415, 11.198], [2.192, 14.369, 11.112], [2.161, 19.402, 11.102], [1.105, 2.624, 11.63], [1.154, 7.61, 11.631], [1.282, 12.564, 11.636], [1.109, 17.68, 11.577], [3.788, 5.115, 11.971], [3.85, 10.134, 12.011], [3.906, 15.056, 11.904], [3.787, 0.05, 11.91], [2.615, 1.64, 12.551], [2.772, 6.846, 12.626], [2.938, 11.929, 12.608], [2.609, 16.692, 12.602], [-0.12, 3.676, 12.945], [-0.019, 8.693, 12.884], [0.327, 13.862, 12.943], [0.04, 18.921, 12.924], [-0.103, 1.15, 13.488], [0.092, 6.195, 13.475], [0.266, 11.295, 13.599], [0.056, 16.438, 13.199], [2.472, 4.067, 13.69], [2.875, 9.409, 13.949], [3.088, 14.388, 13.768], [2.649, 19.342, 13.742], [3.515, 2.463, 14.282], [3.849, 7.651, 14.357], [4.177, 12.822, 14.472], [3.705, 17.704, 14.17], [1.04, 4.937, 14.725], [1.444, 10.279, 14.97], [1.452, 15.362, 14.209], [0.986, -0.152, 14.596], [1.997, 1.515, 15.312], [2.621, 6.217, 15.247], [2.524, 12.038, 15.298], [2.322, 16.794, 15.299], [-0.276, 3.555, 15.468], [0.495, 8.466, 15.35], [0.411, 14.275, 15.497], [-0.106, 18.571, 15.508], [4.292, 10.199, 17.47], [5.909, 8.001, 17.102], [7.677, 12.358, 17.172], [4.485, 16.919, 17.556], [5.959, 14.607, 17.287], [7.861, 19.221, 17.535], [4.523, 23.732, 17.287], [6.432, 21.562, 17.159], [7.819, 26.027, 17.063], [6.825, 10.152, 17.643], [3.433, 8.028, 17.649], [5.16, 12.332, 17.565], [7.017, 16.893, 17.444], [3.471, 14.653, 17.602], [5.411, 19.255, 17.376], [7.028, 23.859, 17.654], [3.895, 21.388, 17.561], [5.306, 25.966, 17.6], [6.025, 11.322, 19.555], [7.732, 9.091, 19.593], [4.378, 13.549, 19.502], [6.143, 18.053, 19.456], [7.749, 15.81, 19.516], [4.513, 20.291, 19.517], [6.115, 24.813, 19.566], [7.868, 22.543, 19.468], [4.399, 27.042, 19.518], [5.232, 9.072, 19.494], [6.915, 27.033, 19.45], [3.493, 11.329, 19.526], [5.276, 15.772, 19.511], [6.868, 13.538, 19.425], [3.634, 18.056, 19.517], [5.372, 22.563, 19.425], [6.983, 20.323, 19.511], [3.635, 24.812, 19.479], [4.426, 10.207, 21.543], [6.099, 7.965, 21.543], [7.771, 12.45, 21.543], [4.426, 16.934, 21.543], [6.099, 14.692, 21.543], [7.771, 19.176, 21.543], [4.426, 23.66, 21.543], [6.099, 21.418, 21.543], [7.771, 25.902, 21.543], [6.935, 10.207, 21.543], [3.59, 7.965, 21.543], [5.262, 12.45, 21.543], [6.935, 16.934, 21.543], [3.59, 14.692, 21.543], [5.262, 19.176, 21.543], [6.935, 23.66, 21.543], [3.59, 21.418, 21.543], [5.262, 25.902, 21.543], [6.099, 11.328, 23.563], [7.771, 9.086, 23.563], [4.426, 13.571, 23.563], [6.099, 18.055, 23.563], [7.771, 15.813, 23.563], [4.426, 20.297, 23.563], [6.099, 24.781, 23.563], [7.771, 22.539, 23.563], [4.426, 27.024, 23.563], [5.262, 9.086, 23.563], [6.935, 27.024, 23.563], [3.59, 11.328, 23.563], [5.262, 15.813, 23.563], [6.935, 13.571, 23.563], [3.59, 18.055, 23.563], [5.262, 22.539, 23.563], [6.935, 20.297, 23.563], [3.59, 24.781, 23.563]]}, "structure_relaxed_by_DFT": {"cell_angstrom": [[5.018, 0.0, 0.0], [0.0, 20.179, 0.0], [0.0, 0.0, 29.063]], "elements": ["O", "O", "O", "O", "O", "O", "O", "O", "Hf", "Hf", "Hf", "Hf", "Hf", "Hf", "Hf", "Hf", "O", "O", "O", "O", "O", "O", "O", "O", "O", "O", "O", "O", "O", "O", "O", "O", "Hf", "Hf", "Hf", "Hf", "Hf", "Hf", "Hf", "Hf", "O", "O", "O", "O", "O", "O", "O", "O", "O", "O", "O", "O", "O", "O", "O", "O", "Hf", "Hf", "Hf", "Hf", "Hf", "Hf", "Hf", "Hf", "O", "O", "O", "O", "O", "O", "O", "O", "O", "O", "O", "O", "O", "O", "O", "O", "Hf", "Hf", "Hf", "Hf", "Hf", "Hf", "Hf", "Hf", "O", "O", "O", "O", "O", "O", "O", "O", "Al", "Al", "Al", "Al", "Al", "Al", "Al", "Al", "Al", "Ni", "Ni", "Ni", "Ni", "Ni", "Ni", "Ni", "Ni", "Ni", "Al", "Al", "Al", "Al", "Al", "Al", "Al", "Al", "Al", "Ni", "Ni", "Ni", "Ni", "Ni", "Ni", "Ni", "Ni", "Ni", "Al", "Al", "Al", "Al", "Al", "Al", "Al", "Al", "Al", "Ni", "Ni", "Ni", "Ni", "Ni", "Ni", "Ni", "Ni", "Ni", "Al", "Al", "Al", "Al", "Al", "Al", "Al", "Al", "Al", "Ni", "Ni", "Ni", "Ni", "Ni", "Ni", "Ni", "Ni", "Ni"], "positions_angstrom": [[0.029, 1.264, 5.5], [0.029, 6.309, 5.5], [0.029, 11.354, 5.5], [0.029, 16.399, 5.5], [2.472, 3.974, 5.725], [2.472, 9.019, 5.725], [2.472, 14.064, 5.725], [2.472, 19.108, 5.725], [1.206, 2.541, 6.446], [1.206, 7.586, 6.446], [1.206, 12.631, 6.446], [1.206, 17.676, 6.446], [3.811, 5.145, 6.627], [3.811, 10.19, 6.627], [3.811, 15.234, 6.627], [3.811, 0.1, 6.627], [2.745, 1.667, 7.285], [2.745, 6.712, 7.285], [2.745, 11.757, 7.285], [2.745, 16.802, 7.285], [0.121, 3.818, 7.59], [0.121, 8.863, 7.59], [0.121, 13.908, 7.59], [0.121, 18.953, 7.59], [0.131, 1.307, 8.073], [0.131, 6.352, 8.073], [0.131, 11.396, 8.073], [0.131, 16.441, 8.073], [2.789, 4.288, 8.456], [2.789, 9.333, 8.456], [2.789, 14.378, 8.456], [2.789, 19.423, 8.456], [3.814, 2.564, 9.026], [3.814, 7.609, 9.026], [3.814, 12.653, 9.026], [3.814, 17.698, 9.026], [1.154, 5.08, 9.335], [1.154, 10.125, 9.335], [1.154, 15.17, 9.335], [1.154, 0.035, 9.335], [2.147, 1.83, 9.875], [2.147, 6.874, 9.875], [2.147, 11.919, 9.875], [2.147, 16.964, 9.875], [4.814, 3.781, 10.414], [4.814, 8.826, 10.414], [4.814, 13.871, 10.414], [4.814, 18.916, 10.414], [4.814, 1.258, 10.576], [4.814, 6.303, 10.576], [4.814, 11.348, 10.576], [4.814, 16.393, 10.576], [2.148, 4.368, 11.102], [2.157, 9.423, 11.159], [2.181, 14.38, 11.086], [2.156, 19.434, 11.111], [1.12, 2.663, 11.652], [1.155, 7.59, 11.667], [1.266, 12.542, 11.672], [1.074, 17.71, 11.587], [3.79, 5.125, 12.039], [3.835, 10.132, 12.014], [3.907, 15.038, 11.896], [3.757, 0.121, 11.982], [2.647, 1.73, 12.551], [2.827, 6.9, 12.587], [2.926, 11.929, 12.548], [2.591, 16.687, 12.546], [-0.058, 3.689, 12.934], [0.061, 8.772, 12.867], [0.374, 13.91, 12.935], [0.006, 18.939, 12.946], [-0.191, 1.105, 13.606], [0.162, 6.264, 13.423], [0.297, 11.405, 13.55], [0.045, 16.463, 13.102], [2.563, 4.139, 13.678], [2.937, 9.456, 13.904], [3.135, 14.424, 13.749], [2.601, 19.36, 13.79], [3.53, 2.496, 14.403], [3.966, 7.75, 14.398], [4.291, 12.934, 14.557], [3.657, 17.695, 14.09], [1.142, 5.031, 14.724], [1.539, 10.42, 14.895], [1.477, 15.42, 14.103], [0.917, -0.209, 14.723], [1.895, 1.515, 15.177], [2.667, 6.367, 15.189], [2.573, 12.188, 15.247], [2.341, 16.783, 15.262], [-0.212, 3.693, 15.407], [0.581, 8.643, 15.314], [0.444, 14.512, 15.492], [-0.059, 18.101, 15.512], [4.378, 10.41, 17.336], [6.017, 8.208, 17.055], [7.742, 12.587, 17.11], [4.693, 17.331, 17.216], [6.085, 14.824, 17.237], [7.921, 19.51, 17.388], [4.553, 23.963, 17.197], [6.496, 21.826, 17.002], [7.902, 26.232, 16.999], [6.928, 10.361, 17.547], [3.505, 8.261, 17.503], [5.211, 12.531, 17.389], [7.216, 17.114, 17.318], [3.585, 14.898, 17.464], [5.482, 19.692, 17.431], [7.095, 24.065, 17.489], [3.946, 21.662, 17.443], [5.37, 26.174, 17.458], [6.102, 11.571, 19.403], [7.82, 9.323, 19.462], [4.477, 13.799, 19.351], [6.276, 18.312, 19.309], [7.858, 16.066, 19.372], [4.565, 20.565, 19.439], [6.19, 25.053, 19.41], [7.95, 22.808, 19.328], [4.481, 27.283, 19.363], [5.31, 9.308, 19.349], [6.989, 27.274, 19.291], [3.567, 11.576, 19.37], [5.36, 16.059, 19.243], [6.959, 13.785, 19.294], [3.787, 18.303, 19.283], [5.46, 22.804, 19.273], [7.079, 20.606, 19.398], [3.697, 25.066, 19.349], [4.511, 10.46, 21.39], [6.184, 8.218, 21.39], [7.857, 12.702, 21.39], [4.511, 17.186, 21.39], [6.184, 14.944, 21.39], [7.857, 19.429, 21.39], [4.511, 23.913, 21.39], [6.184, 21.671, 21.39], [7.857, 26.155, 21.39], [7.02, 10.46, 21.39], [3.675, 8.218, 21.39], [5.348, 12.702, 21.39], [7.02, 17.187, 21.39], [3.675, 14.944, 21.39], [5.348, 19.429, 21.39], [7.02, 23.913, 21.39], [3.675, 21.671, 21.39], [5.348, 26.155, 21.39], [6.184, 11.581, 23.41], [7.857, 9.339, 23.41], [4.511, 13.823, 23.41], [6.184, 18.308, 23.41], [7.857, 16.066, 23.41], [4.511, 20.55, 23.41], [6.184, 25.034, 23.41], [7.857, 22.792, 23.41], [4.511, 27.276, 23.41], [5.348, 9.339, 23.41], [7.02, 27.276, 23.41], [3.675, 11.581, 23.41], [5.348, 16.066, 23.41], [7.02, 13.823, 23.41], [3.675, 18.308, 23.41], [5.348, 22.792, 23.41], [7.02, 20.55, 23.41], [3.675, 25.034, 23.41]]}, "run_times": ["search of a film's placings with PET-MAD (168 atoms): 157 s on 16 vCPUs (AMD EPYC).", "r²SCAN+rVV10 relaxation of a slab, 6 runs (72 to 168 atoms): 68 to 4,976 s each on 16 vCPUs (AMD EPYC).", "r²SCAN+rVV10 levels of a slab (168 atoms): 353 s on 16 vCPUs (Intel Xeon)."]}